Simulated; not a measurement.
{"formula": "CaZn2", "space_group": "Imma", "property": "relaxed structure and ground state", "method": {"name": "r²SCAN+D3", "program": "dft", "in_general": "The crystal is relaxed with density functional theory in a plane-wave PAW code, using r²SCAN+D3, with spin. That is r²SCAN, a meta-GGA functional, with the D3(BJ) correction for dispersion forces. DFT starts from a learned potential's guess (PET-MAD or PET-OMat) where that lies near the starting structure, and from the starting structure too where the guess goes far. A few collinear magnetic orders are tried wherever a moment survives, and the relaxation keeps the starting symmetry unless such an order lowers it. All this is at 0 K, for perfectly ordered crystals, without zero-point energy, spin–orbit coupling or a Hubbard U. D3 adds an attraction between pairs of atoms, whose strength goes by their elements and their numbers of neighbours. It is used with Becke–Johnson damping and without its three-body term. D4 has one, but its pair terms differ too, since they depend on charges and have other fitted numbers. In the binding between layers, chains or molecules, that difference outweighed the triples in about half of 38 crystals that we compared. For some elements the pairs' strength can change abruptly with the number of neighbours, which put steps of up to 75 meV per atom in the energies of their measured crystals as we scaled the cells. Such steps turned up with Cr, Mn, Fe, Co, Ni, Ge, Mo, Tc, Ru, Pd, In, Sn, W, Re, Tl and Pb, though seldom with some of them."}, "values": {"volume_Å3_per_atom": 20.08, "density_g_per_cm3": 4.71, "formation_energy_eV_per_atom": -0.313, "band_gap_eV": 0.0, "magnetic_order": "none"}, "structure": {"cell": {"a": 4.505, "b": 7.263, "c": 7.363}, "sites": [["Ca", "4e", 0, 0.25, 0.0533], ["Zn", "8h", 0, 0.0642, 0.6634]], "relaxed_in": "r²SCAN+D3", "starting_structure": "a calculated one from the Materials Project", "before_relaxation": {"space_group": "Imma", "cell": {"a": 4.549, "b": 7.343, "c": 7.431}, "sites": [["Ca", "4e", 0, 0.25, 0.0527], ["Zn", "8h", 0, 0.0642, 0.6635]]}}, "notes_on_the_results": {"notes": ["Relaxed CaZn₂: space group Imma, 6 atoms in the primitive cell, 20.08 Å³ per atom, 4.71 g/cm³", "Neighbours: Ca has 12 Zn at 3.07 to 3.31 Å and 4 Ca (2 at 3.67 and 2 at 3.72 Å). Zn has 4 Zn (1 at 2.58, 2 at 2.59 and 1 at 2.70 Å) and 6 Ca at 3.07 to 3.31 Å.", "Formation energy: −0.313 eV per atom, from fcc Ca (space group Fm-3m) and hcp Zn (space group P6_3/mmc).", "Magnetism: no moments. No lower state came from starting with parallel or opposed spins.", "Band gap (r²SCAN+D3): none, so it is a metal. The density of states at the Fermi level, averaged over about 0.1 eV, is 0.45 per eV per atom."]}, "run_times": {"this_calculation": ["r²SCAN+D3 single point, 9 runs: from 6 s (6 atoms, 256 k-points, light settings) to 16 s (12 atoms, 128 k-points, spin-polarised, light settings) on 4 vCPUs (AMD EPYC), summing to 91 s.", "r²SCAN+D3 single point, 2 runs (12 atoms, 128 k-points, spin-polarised, light settings): 6 to 20 s each on 16 vCPUs (AMD EPYC).", "r²SCAN+D3 relaxation (6 atoms, 320 k-points, 6 steps): 9 s on 4 vCPUs (AMD EPYC).", "r²SCAN+D3 single point with band energies (6 atoms, 360 k-points, bands at 317 k-points): 20 s on 16 vCPUs (Intel Xeon).", "s-dftd3, D3 dispersion energies at several volumes (6 atoms): 1 s on 4 vCPUs (Intel Xeon).", "Together these used 19 vCPU-minutes."]}}